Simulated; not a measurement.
{"formula": "SrLa4Si3O13", "space_group": "P6_3", "property": "relaxed structure and formation energy", "method": {"name": "r²SCAN", "program": "dft", "known_error": "On oxides and halides in our tests, it missed measured formation enthalpies by 0.07 eV per atom and volumes by 1% on average. Its competing phases and elements may have used any of our builds. Put on one zero, their energies agreed within 0.13 meV per atom in nine of ten, but about one magnetic run in fifty ended in another state."}, "notes": ["A learned potential took the relaxation's first steps, and DFT finished it. No distortion of lower symmetry was looked for, except any that an order of spins or orbitals brings, so the crystal may be unstable against one.", "The hull is built from a list of measured and predicted phases of these elements, in the same method. Most of those were relaxed by a learned potential and then loosely by DFT, which in a few left the potential's cell as it was.", "A label such as La1 counts that element's sites, in the structure's order.", "Our list of phases has no other structure of this formula, so none was compared.", "The relaxed crystal is itself among the listed phases, one from the Materials Project.", "The gap in r²SCAN is typically 20 to 30% too narrow, by our tests."], "structure": {"cell": {"a": 9.707, "c": 7.247}, "sites": [["Sr", "2b", "1/3", "2/3", -0.0014], ["La", "2b", "1/3", "2/3", 0.4984], ["La", "6c", 0.0127, 0.2449, 0.7509], ["Si", "6c", 0.03, 0.4003, 0.2489], ["O", "2a", 0, 0, 0.2582], ["O", "6c", 0.0886, 0.3383, 0.0719], ["O", "6c", 0.0898, 0.3449, 0.4314], ["O", "6c", 0.1228, 0.5939, 0.2538], ["O", "6c", 0.1618, 0.6784, 0.7435]], "relaxed_in": "r²SCAN", "before_relaxation": {"source": "a calculated one from the Materials Project", "space_group": "P6_3", "cell": {"a": 9.768, "c": 7.273}, "sites": [["Sr", "2b", "1/3", "2/3", 0], ["La", "2b", "1/3", "2/3", 0.5001], ["La", "6c", 0.0112, 0.2435, 0.7506], ["Si", "6c", 0.0294, 0.3996, 0.249], ["O", "2a", 0, 0, 0.2508], ["O", "6c", 0.0881, 0.3384, 0.0698], ["O", "6c", 0.0896, 0.3421, 0.4313], ["O", "6c", 0.123, 0.594, 0.2551], ["O", "6c", 0.1626, 0.6788, 0.7449]]}}, "values": {"formation_energy_eV_per_atom": -3.564, "energy_above_hull_meV_per_atom": 0, "cohesive_energy_eV_per_atom": 6.82, "band_gap_eV": 5.19, "gap_is_direct": true, "least_direct_gap_eV": 5.19, "density_g_per_cm3": 5.25, "volume_Å3_per_atom": 14.08, "magnetic_order": "none", "dimensions_of_bonding": 3, "is_polar": true, "nearest_neighbours_Å": {"Si–O": 1.62, "La–O": 2.32, "Sr–O": 2.53}, "neighbours": {"Sr": "9 O (3 at 2.53, 3 at 2.58 and 3 at 2.92 Å)", "La1": "9 O (3 at 2.48, 3 at 2.52 and 3 at 2.86 Å)", "La2": "7 O at 2.32 to 2.72 Å [distorted LaO₇ pentagonal bipyramid; 2 more O at 3.40 to 3.44 Å]", "Si": "4 O (1 at 1.62, 1 at 1.63 and 2 at 1.64 Å) [SiO₄ tetrahedron, angles 105 to 113°]", "O1": "3 La at 2.32 Å", "O2": "1 Si at 1.64 Å, 2 La at 2.47 and 2.57 Å and 1 Sr at 2.92 Å", "O3": "1 Si at 1.64 Å and 3 La (1 at 2.48, 1 at 2.61 and 1 at 2.86 Å)", "O4 and O5": "1 Si at 1.62 to 1.63 Å, 2 La at 2.48 to 2.72 Å and 1 Sr at 2.53 to 2.58 Å"}, "shortest_distances_of_other_pairs_Å": {"La–Si": 3.23, "Sr–Si": 3.32, "Sr–La": 3.62}, "lowest_mixture_of_other_formulas": [{"formula": "La2SiO5", "space_group": "P2_1/c", "share_of_atoms": 0.762, "formation_energy_eV_per_atom": -3.604, "structure_is_from": "the Materials Project"}, {"formula": "SrSiO3", "space_group": "C2/c", "share_of_atoms": 0.238, "formation_energy_eV_per_atom": -3.271, "structure_is_from": "the Materials Project"}], "energy_above_that_mixture_meV_per_atom": -40}, "notes_on_the_results": {"notes": ["Through its 9 O, Sr shares faces with 2 La, edges with 6 La and 3 Si, and corners with 3 Si. Through its 9 O, La1 shares faces with 2 Sr, edges with 6 La and 3 Si, and corners with 3 Si. Through its 7 O, La2 shares edges with 2 Sr, 2 La and 1 Si, and corners with 6 La and 4 Si. Through its 4 O, Si shares edges with 1 Sr and 2 La, and corners with 1 Sr and 5 La.", "The formation energy is relative to fcc Sr (ferromagnetic in r²SCAN, unlike the real metal; the moments lower that metal by about 8 meV per Sr atom), double hcp La, diamond Si and O₂ molecules.", "No moments survive from a start with parallel spins.", "The band gap is direct, at Γ."]}, "run_times": {"relaxation_and_ground_state": ["The learned potential PET-MAD, first guess at the structure, which DFT may not use (42 atoms): 12 s on 4 vCPUs (AMD EPYC).", "r²SCAN single point, 2 runs (42 atoms): 43 s (80 k-points) and 1.9 min (36 k-points, spin-polarised) on 4 vCPUs (Intel Xeon).", "r²SCAN relaxation (42 atoms, 36 k-points, 5 steps): 61 s on 4 vCPUs (Intel Xeon Platinum 8488C).", "r²SCAN single point with band energies, 2 runs (42 atoms, 36 k-points): 42 s (bands at 3 k-points) and 3.7 min (bands at 48 k-points) on 4 vCPUs (Intel Xeon).", "Together these used 33 vCPU-minutes."]}}